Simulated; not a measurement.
{"formula": "Mg2Al17", "space_group": "R-3m", "property": "orbital make-up of the electronic states", "method": {"name": "r²SCAN, with Löwdin's projections of the states", "program": "our DFT code", "known_error": "In our tests on 61 crystals, our DFT code and VASP agreed within 0.05 eV on a centre and 1 point on a share nine times in ten, but another choice of orbitals often changes a share by 10 to 60% of itself, and typically moves a centre by 0.1 eV, or by 0.3 for an early metal's d and 0.7 for a metal's p."}, "notes": ["Our DFT code projects the states on free atoms' orbitals, made orthogonal by Löwdin's method, and our own script averages over energy, so counts and shares are approximate.", "A shell's centre is the mean energy of the middle 80% of its filled states, over all its element's atoms, and its marks are the means around their 10% and 90% points. Its count includes its share of the bonds, so a formally empty shell has one too.", "Energies are from the Fermi level, and states are counted down to −17 eV. A shell may have gaps between its marks, so its centre is a mean and needn't be a level. Weight in a distant band can pull a mark far out, and the centre too.", "Densities of states are of both spins, and are converged to about 5%, except beside narrow peaks and in dips. Those at the Fermi level are averaged over about 0.1 eV, so beside a steep edge they take in its tail.", "The rest of the states lies in shells that aren't named, such as most elements' outer s, or in no orbital, as between the atoms. Most metals' empty p shells aren't projected on, so their neighbours' counts and shares take in part of that weight."], "values": {"filled_shells": {"Al 3p": {"electrons_per_atom": 2.2, "centre_eV": -4.22, "lower_mark_eV": -8.6, "upper_mark_eV": -0.8}}, "states_at_the_fermi_level_per_eV_per_atom": 0.39, "mean_states_per_eV_per_atom_in_ranges_from_the_fermi_level": {"−1.5 to 0 eV": 0.38, "−0.3 to 0 eV": 0.4, "0 to 0.3 eV": 0.4, "0 to 1.5 eV": 0.4}, "shares_at_the_fermi_level_percent": {"Al 3p": 63, "the rest": 37}, "states_at_the_fermi_level_per_eV_per_atom_of_its_element": {"Al 3p": 0.27}}, "structure": {"cell": {"a": 9.187, "c": 13.876}, "sites": [["Mg", "6c", 0, 0, 0.3782], ["Al", "6c", 0, 0, 0.0973], ["Al", "9d", 0.5, 0, 0.5], ["Al", "18f", 0.3108, 0, 0], ["Al", "18h", 0.1662, 0.8338, 0.4898]], "relaxed_in": "r²SCAN", "starting_structure": "a calculated one from the Alexandria database"}, "ground_state": {"method": "r²SCAN", "program": "our DFT code", "energy_above_hull_meV_per_atom": 104, "magnetic_order": "none"}, "notes_on_the_results": {"notes": ["Within 1.5 eV of the Fermi level the density of states, per eV and atom and averaged over about 0.1 eV, is highest (0.43) at −0.75 eV. Within 1.5 eV of the Fermi level it is lowest (0.35) at the lower end of that range."]}, "run_times": {"this_property": ["Our DFT code, r²SCAN single point with density of states (19 atoms, 5×5×5 k-mesh, 10×10×10 k-mesh for the density of states): 10 s on 16 vCPUs (AMD EPYC)."]}}